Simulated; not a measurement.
{"formula": "CaY2Si2", "space_group": "P4/mbm", "property": "electric field gradients and quadrupole couplings", "method": {"name": "r²SCAN", "program": "dft", "known_error": "In our tests on 74 crystals, 83 quadrupole couplings of various elements lay typically 10% from the measured ones, and within 25% four times in five, though small ones can be far off."}, "notes": ["The gradients are for atoms at rest. Vzz is the tensor's principal value of largest size. A coupling is the size of eQVzz/h, for the isotope's tabulated quadrupole moment Q (Stone, IAEA, INDC(NDS)-0833, 2021)."], "caution": "Some of these results are doubtful; see the notes after them.", "values": {"sites": {"Ca": {"Vzz_1e21_V_per_m2": 0.66, "asymmetry": 0.0, "Vzz_axis": "along c", "isotope": "43Ca", "quadrupole_coupling_size_MHz": 0.651, "highest_NQR_line_MHz": 0.139}, "Y": {"Vzz_1e21_V_per_m2": 3.43, "asymmetry": 0.62}, "Si": {"Vzz_1e21_V_per_m2": 2.91, "asymmetry": 0.23}}}, "structure": {"cell": {"a": 7.522, "c": 4.273}, "sites": [["Ca", "2a", 0, 0, 0], ["Y", "4h", 0.1774, 0.6774, 0.5], ["Si", "4g", 0.3868, 0.8868, 0]], "relaxed_in": "r²SCAN", "starting_structure": "a guess, made by putting other elements into another crystal's structure, and relaxing or resizing it with learned potentials"}, "ground_state": {"method": "r²SCAN", "program": "dft", "energy_above_hull_meV_per_atom": 31, "magnetic_order": "none"}, "notes_on_the_results": {"notes": ["At Y and Si, a coarser mesh of k-points may change the gradient by up to a quarter, or by 0.04 × 10²¹ V/m² where it is small."]}, "run_times": {"this_property": ["r²SCAN single point with electric field gradients (10 atoms, 1,620 k-points): 10 s on 16 vCPUs (AMD EPYC).", "r²SCAN single point with electric field gradients (10 atoms, 720 k-points): 16 s on 4 vCPUs (AMD EPYC).", "Together these used 3.7 vCPU-minutes."]}}